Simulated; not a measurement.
{"formula": "BaWO2F4", "space_group": "P2/c", "property": "orbital make-up of the electronic states", "method": {"name": "r²SCAN, with Löwdin's projections of the states", "program": "our DFT code", "known_error": "In our tests on 61 crystals, our DFT code and VASP agreed within 0.05 eV on a centre and 1 point on a share nine times in ten, but another choice of orbitals often changes a share by 10 to 60% of itself, and typically moves a centre by 0.1 eV, or by 0.3 for an early metal's d and 0.7 for a metal's p."}, "notes": ["Our DFT code projects the states on free atoms' orbitals, made orthogonal by Löwdin's method, and our own script averages over energy, so counts and shares are approximate.", "A shell's centre is the mean energy of the middle 80% of its filled states, over all its element's atoms, and its marks are the means around their 10% and 90% points. Its count includes its share of the bonds, so a formally empty shell has one too.", "What a shell has below the lowest energy that is counted, as in the 2s bands of N, O and F, is left out, so its count can be short.", "Energies are from the valence-band top, and states are counted down to −12 eV, or −17 for Ba 5p. A shell may have gaps between its marks, so its centre is a mean and needn't be a level. Weight in a distant band can pull a mark far out, and the centre too.", "The shares of the highest filled and the lowest empty state are means over any states that are degenerate with them. Those within 0.3 eV can differ, since a flatter band nearby can outweigh that state.", "The rest of the states lies in shells that aren't named, such as most elements' outer s, or in no orbital, as between the atoms. Most metals' empty p shells aren't projected on, so their neighbours' counts and shares take in part of that weight.", "The empty d shell of Ba is projected on for the shares, and not for the counts.", "The d shell of Ba is wide enough to take in part of the neighbours' states, so its weight in the filled states can be too high.", "These states are calculated without spin–orbit coupling, which would split Ba 5p and W 5d.", "The remaining notes are on the crystal's structure and ground state.", "In a wide-gap oxide of Ti, V, Nb, Ta, Mo or W, the gap in r²SCAN is typically 0 to 15% below the measured edge of absorption, by our tests."], "values": {"filled_shells": {"Ba 5p": {"electrons_per_atom": 6.0, "centre_eV": -9.52, "lower_mark_eV": -9.7, "upper_mark_eV": -8.3}, "W 5d": {"electrons_per_atom": 3.0, "centre_eV": -3.75, "lower_mark_eV": -5.0, "upper_mark_eV": -1.3}, "O 2p": {"electrons_per_atom": 4.7, "centre_eV": -1.5, "lower_mark_eV": -3.9, "upper_mark_eV": -0.1}, "F 2p": {"electrons_per_atom": 5.6, "centre_eV": -2.98, "lower_mark_eV": -4.8, "upper_mark_eV": -1.4}}, "shares_within_0.3_eV_of_the_valence_band_top_percent": {"O 2p": 91, "F 2p": 7, "Ba 5d": 1, "the rest": 1}, "shares_within_0.3_eV_of_the_conduction_band_bottom_percent": {"W 5d": 65, "O 2p": 18, "F 2p": 11, "Ba 5d": 2, "the rest": 4}, "shares_of_the_highest_filled_state_percent": {"O 2p": 91, "F 2p": 7, "Ba 5d": 1, "the rest": 1}, "shares_of_the_lowest_empty_state_percent": {"W 5d": 66, "O 2p": 16, "F 2p": 10, "Ba 5d": 4, "the rest": 4}}, "structure": {"cell": {"a": 14.068, "b": 5.036, "c": 19.414, "beta": 133.37}, "sites": [["Ba", "4g", 0.22, 0.0456, 0.112], ["Ba", "4g", 0.2782, 0.0385, 0.892], ["W", "4g", 0.039, 0.4651, 0.8898], ["W", "4g", 0.4641, 0.4444, 0.8516], ["O", "4g", 0.0756, 0.2947, 0.1474], ["O", "4g", 0.1286, 0.4026, 0.3665], ["O", "4g", 0.3846, 0.417, 0.2418], ["O", "4g", 0.4192, 0.3235, 0.0681], ["F", "4g", 0.0193, 0.2351, 0.5569], ["F", "4g", 0.0712, 0.2398, 0.718], ["F", "4g", 0.1567, 0.127, 0.9469], ["F", "4g", 0.1682, 0.4388, 0.5229], ["F", "4g", 0.3353, 0.4413, 0.3548], ["F", "4g", 0.332, 0.1273, 0.7827], ["F", "4g", 0.4265, 0.2049, 0.6433], ["F", "4g", 0.4871, 0.2099, 0.5413]], "relaxed_in": "r²SCAN", "starting_structure": "a calculated one from the Open Quantum Materials Database"}, "ground_state": {"method": "r²SCAN", "program": "our DFT code", "energy_above_hull_meV_per_atom": 0, "magnetic_order": "none"}, "notes_on_the_results": {"notes": ["The highest energy at which Ba 5p holds most of the states is −9.30 eV, and the next band begins 3.85 eV above that."]}, "run_times": {"this_property": ["Our DFT code, r²SCAN single point with density of states, 2 runs (64 atoms, 45 k-points, 176-point k-mesh for the density of states): 4.4 to 6.6 min each on 16 vCPUs.", "Of these, the runs added for the analysis of the shells (methods run: r²SCAN) used 1.8 vCPU-hours.", "Of these, the runs added for the analysis of the band edges (methods run: r²SCAN) used 70 vCPU-minutes.", "A calculation may also rest on runs that weren't added for it."]}}